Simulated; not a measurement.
{"step": "Ni(CH2CHCH2)2* → Ni(CH2CHCH2)(CH2CCH2)* + H*", "covered_by": "I*, 5 in the cell, or 4.8 a nm²", "face": "δ-Ni₂Si(100)", "about": "Part of a network of reactions for the thermal atomic layer deposition of Ni2Si on itself. The slab was cut from the crystal at rev-vdW-DF2's lattice (a = 5.016, b = 3.715, c = 7.040 Å), and is 6.9 Å thick, with its lowest 44% of atoms held and Ni outermost. In rev-vdW-DF2 it had the lowest surface energy, by only 1 to 3%, of 57 endings of 9 low-index faces that aren't polar, each in its smallest cell, at chemical potentials midway between those of the film's equilibria with its two neighbouring solids. In rev-vdW-DF2's tests of this slab with Cl, CO and an adatom, a finer k-mesh than the energies' moved an energy of adsorption by up to 0.007 eV (0.5%), a wider cell (where the site was the same) by 0.009 eV (0.7%), and more held layers by 0.07 eV (5.0%), where the percentages are of those energies' mean size. The film is taken to be this form of the crystal, though it may grow in another, or be amorphous.", "method": "Plane-wave PAW DFT in our DFT code. rev-vdW-DF2 made the structures and vibrations, from starts that learned potentials proposed, and r²SCAN+rVV10, optB88-vdW and RPBE are single points on those structures. optB88-vdW is close kin to rev-vdW-DF2, so their agreement shows little. RPBE has no dispersion, so it binds large fragments too weakly, to the slab and to each other. A star marks what is adsorbed. Energies are electronic, with no zero-point energy unless they say so. PET-MAD ran with D3 dispersion. The slab is Ni48Si24, with its lowest 32 atoms held, in a cell of 1.05 nm² by 25 Å, with a dipole correction. Its k-mesh is 2×2 shifted for structures and 3×3 for energies, which are extrapolated from a Gaussian smearing of 0.2 eV. Each energy had a search for lower electronic states. rev-vdW-DF2's also tested for a magnet, and the other methods have spin only where it found one. In a bond or a structure the slab's atoms are marked (s) and the layer's (l), and z is from the slab's highest atom under the layer alone. Atoms count as bonded within 1.22 times the sum of their covalent radii plus 0.1 Å, and hollows of different stacking aren't told apart. Wavenumbers are with the slab held still, so by the reduced mass the stretch of a bond to one of its atoms is too low, by up to about half where that atom is much the lighter. The layer is held still too, so the stretch of a heavy atom's bond to one of its light atoms can be several times too low. The layer's copies are spectators, and whatever the equation names is added to them. Every structure has that same count, which stay whole on the slab but are arranged anew, and its energy is taken against the layer alone, as its own search arranged it, which needn't be the lowest way. What is added can squeeze the spectators into the rest of a small cell, which can cost more than on a wide face at this coverage. Only a metal atom that is added, bare or in a complex, may bond to spectators, and not if one of its ligands is their like. Any other bond to one counts as another species, and so as another step. Whether such a layer would form, or last at a process's temperature, isn't tested here. Each reactant and product is at its lowest found, in a cell of its own with the whole layer. But Ni(CH2CHCH2)2* was sought by landing the free molecule, so a lower form may lie behind a barrier. A path may pass through such a form, and the values still count from the given one.", "the_layer_alone_in_rev-vdW-DF2": {"copies_by_their_bonds": {"I to 2 Ni": 3, "I to 1 Ni and 1 Si": 2}}, "search": "The learned potential PET-MAD began 18 scans and 40 guesses with the bonds half made, tried tops in 64 further arrangements of the spectators, and refined the lowest. A further search put DFT's top on the clean face among the spectators. DFT tried only the lowest few paths, and a lower one may exist. Moves between sites, of the spectators too, are taken to be faster than the step.", "known_errors": ["Against 15 barriers of small molecules on Ru, Rh, Ir and NiAl, derived from measurements (three are those of functionals that match molecular beams, one of them RPBE), the mean absolute error was 0.41 eV (46% of the mean size) in rev-vdW-DF2, 0.50 (55%) in r²SCAN+rVV10, 0.35 (39%) in optB88-vdW and 0.16 (18%) in RPBE. On average rev-vdW-DF2 put the 7 from the gas 0.56 eV (77%) too low, the 5 splittings on the surface 0.29 eV (31%) too low and the 3 recombinations 0.28 eV (22%) too high. In rev-vdW-DF2, 29 differences between them of over 0.2 eV (0.87 on average) were 58% off, and 86% had the right sign. So rev-vdW-DF2 missed our pass mark (0.2 eV and 25%, with differences under 50% off and 85% right in sign). RPBE met it. Trends between faces are barely tested. No measured case had a halogen, a precursor or a large ligand, or was on Mo or a silicide.", "In all 26 whole reactions that were checked against tabulated enthalpies (of metal halides, carbonyls and RuO₄), all four methods put the way from the gaseous precursor to the film too far uphill, by a mean 1.6 to 1.9 eV a molecule (47% to 57% of the mean size). Their spread doesn't show this error, and how it's shared among the steps is unknown.", "That check is of clean faces. Among spectators only two values were checked, water's binding among O on Ru and CO's barrier to burning among O on Rh (with 0.44 of a layer, against the measured 0.5), and the mean absolute error was 0.18 eV (20% of the mean size) in rev-vdW-DF2, 0.33 (37%) in r²SCAN+rVV10, 0.18 (21%) in optB88-vdW and 0.27 (30%) in RPBE. These are too few for a pass.", "A lower arrangement may exist. A fragment that is no step's reactant has seldom had such a start.", "Of 161 random states and tops on covered faces, a search twice as long from another seed found one lower by over 0.1 eV for 29 (18%), by 1.12 eV at most, and only a higher one for 25. It found one for 1 of the 2 that had none.", "In 14 random cases with no spin in the narrower cells, VASP's r²SCAN+rVV10 gave the saddles' heights over their two ends within 0.008 eV of this program's on average (1.0% of their mean size), and 0.04 eV at worst."], "outcome": "The top is a saddle that was converged on DFT's forces, with a negative curvature along its mode. DFT relaxations from its two sides gave the structures before and after it. Those could stop at 0.05 eV/Å, so either may be a shelf and no true minimum.", "top_above_the_reactants_eV": {"covered": {"r²SCAN+rVV10": 1.46, "optB88-vdW": 1.78, "RPBE": 1.98}, "clean": {"rev-vdW-DF2": 0.98, "r²SCAN+rVV10": 0.97, "optB88-vdW": 1.05, "RPBE": 1.13}}, "top_above_the_free_molecule_eV": {"covered": {"r²SCAN+rVV10": 0.27, "optB88-vdW": 0.57, "RPBE": 3.21, "signs": "agree"}, "clean": {"rev-vdW-DF2": -2.07, "r²SCAN+rVV10": -2.4, "optB88-vdW": -1.87, "RPBE": -0.24}}, "rise_of_the_top_from_the_clean_face_eV": {"r²SCAN+rVV10": 2.66, "RPBE": 3.45, "signs": "agree"}, "entrance": "PET-MAD pressed the molecule through the layer onto the slab and lifted it off in several ways, and DFT relaxed only the highest point of the lowest one or two, with the height of its centre held and springs that keep its bonds from stretching far, which can raise it. A point whose layer then moved by over 0.8 Å is passed over, so the easiest way in may be lower. It lay 4.1 Å from the slab, and at -0.32 eV against the free molecule in rev-vdW-DF2. So no clear barrier over the gas was seen, but the potential may hide one further in. The layer moved by up to 0.3 Å in that relaxation, so a point further in may lie higher.", "rates": {"about": "By transition-state theory, at kT/h over the highest in free energy of the top and the two sides, with no tunnelling, diffusion or count of equivalent paths. Where two fragments meet, a constant is per site, and is to be multiplied by both coverages. The adsorbate's atoms vibrate harmonically on a rigid slab, with imaginary modes and those under 50 cm⁻¹ raised to that, which understates the entropy of what is loosely bound. They leave out the layer's own vibrations and the entropy of its arrangements. The products apart have no energy here, so no rise to them is counted.", "°C": [200, 300, 400], "forward": {"rev-vdW-DF2_zero_point_change_to_the_top_eV": -0.18, "rev-vdW-DF2_prefactor_over_the_top_at_300_°C_per_s": "1.5e+12", "log10_rate_constant_per_s": {"rev-vdW-DF2": [-2.0, 0.5, 2.3], "r²SCAN+rVV10": [-1.6, 0.9, 2.6], "optB88-vdW": [-4.9, -1.9, 0.3], "RPBE": [-7.1, -3.7, -1.3], "range": [5.5, 4.6, 3.9], "range_without_RPBE": [3.3, 2.8, 2.3]}}, "from_the_gas": {"about": "Of an ideal gas that is trapped at every collision, and then either leaves or takes this step, on 15 sites a nm². It assumes a free way to where the path begins, which may be a ready hole in the layer, so the real chance may be orders of magnitude lower.", "collisions_per_site_and_s_at_10_Pa": [6800.0, 6200.0, 5700.0], "log10_chance_per_collision_if_the_way_in_is_free": {"rev-vdW-DF2": [-9.3, -8.7, -8.2], "r²SCAN+rVV10": [-8.2, -7.8, -7.4], "optB88-vdW": [-11.4, -10.4, -9.7], "RPBE": [-39.5, -33.6, -29.4], "range": [31.3, 25.8, 22.0], "range_without_RPBE": [3.2, 2.6, 2.3]}}}, "in_rev-vdW-DF2": {"apart": {"Ni(CH2CHCH2)2*": "Ni to 2 Ni and 1 Si; C to 1 Ni (×3); Ni to a spectator's I"}, "along_the_path": {"before": {"eV_against_the_top_on_the_structures_mesh": -0.88, "parting_C13–H14_Å": 1.1, "bonded": "Ni to 1 Ni and 2 Si; C to 1 Ni (×3)"}, "top": {"eV_against_the_top_on_the_structures_mesh": 0.0, "parting_C13–H14_Å": 1.67, "bonded": "Ni to 2 Ni and 2 Si; C to 1 Ni (×2); C to 2 Ni; H to 1 Ni"}, "after": {"eV_against_the_top_on_the_structures_mesh": -0.14, "parting_C13–H14_Å": 2.27, "bonded": "Ni to 2 Ni and 2 Si; C to 1 Ni (×2); C to 2 Ni; H to 2 Ni"}}, "at_the_top": {"bonds_to_the_slab_Å": {"Ni1–Si(s)": [2.37, 2.37], "Ni1–Ni(s)": [2.71, 2.71], "C2–Ni(s)": [2.02], "C10–Ni(s)": [2.06], "C13–Ni(s)": [2.0, 2.22], "H14–Ni(s)": [1.54]}, "own_bonds_Å": {"Ni1–C5": 2.16, "C2–C5": 1.43, "Ni1–C7": 2.07, "C5–C7": 1.41, "C10–C13": 1.4, "Ni1–C15": 2.03, "C13–C15": 1.43}, "bader_charge_e": -0.32, "bader_charges_e": {"Ni1": 0.24, "C2": -0.16, "C5": -0.08, "C7": -0.12, "C10": -0.14, "C13": -0.24, "C15": -0.1}, "work_function_eV": {"the_layer_alone": 5.03, "with_it": 4.69}, "wavenumbers_cm-1": "823i 83 131 142 148 159 194 232 292 321 329 352 360 380 436 457 471 537 625 657 671 726 734 859 886 893 948 967 976 1002 1019 1051 1148 1218 1233 1316 1363 1411 1422 1434 1484 1548 2927 2982 2990 3033 3039 3045 3057 3104 3132", "to_the_nearest_spectators_Å": ["H14–I(l) 2.38", "H17–I(l) 2.61", "H3–I(l) 2.75"]}}, "notes": ["Ni(CH2CHCH2)2* is bound differently on the clean face (Ni to 3 Ni and 2 Si; C to 1 Ni (×4); C to 2 Ni; H to 1 Ni), so the two faces' values are of unlike states.", "The two faces' tops are bound in unlike ways, so their difference includes a change of path.", "In RPBE the reactant lies above the free molecule at this structure, so barriers and rates from that state mean little there."], "run_times": ["a search for a fragment's layers with the learned potential PET-MAD (82 atoms): 1,012 s on 16 vCPUs (AMD EPYC).", "anneals by molecular dynamics, and relaxations with a learned potential, and not DFT (77 atoms): 121 s on one shared H100.", "relaxations with a learned potential, and not DFT (77 atoms): 2 s on one shared H100.", "rev-vdW-DF2 relaxation of a slab in our DFT code, 5 runs (77 atoms): 70 to 91 s each on 16 vCPUs (AMD EPYC).", "rev-vdW-DF2 single point on a slab in our DFT code, with a search for lower electronic states, 4 runs (77 to 94 atoms): 33 to 683 s each on 16 vCPUs (AMD EPYC, Intel Xeon).", "a search for a fragment's poses with the learned potential PET-MAD (89 atoms): 1,311 s on 16 vCPUs (AMD EPYC).", "a search for a step's saddles with the learned potential PET-MAD, 3 runs (89 to 94 atoms): 698 to 2,182 s each on 16 vCPUs (AMD EPYC).", "a search for a fragment's poses among spectators with the learned potential PET-MAD (94 atoms): 1,423 s on 16 vCPUs (Intel Xeon).", "rev-vdW-DF2 search for a saddle and its ends in our DFT code, with the learned potential PET-MAD choosing the steps, 3 runs (94 atoms): 790 to 1,186 s each on 16 vCPUs (AMD EPYC, Intel Xeon).", "r²SCAN+rVV10 single point on a slab in our DFT code, with a search for lower electronic states, 2 runs (77 to 94 atoms): 325 to 502 s each on 16 vCPUs (Intel Xeon).", "optB88-vdW single point on a slab in our DFT code, with a search for lower electronic states, 2 runs (77 to 94 atoms): 53 to 77 s each on 16 vCPUs (Intel Xeon).", "RPBE single point on a slab in our DFT code, with a search for lower electronic states, 2 runs (77 to 94 atoms): 92 to 114 s each on 16 vCPUs (Intel Xeon).", "rev-vdW-DF2 force constants of an adsorbate by finite differences in our DFT code, 3 runs (94 atoms): 455 to 1,220 s each on 16 vCPUs (AMD EPYC, Intel Xeon)."]}